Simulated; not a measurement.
{"series": "A free film of tetragonal (P4₂/nmc) HfO2 with (112) faces, 8 layers of cations thick, at its crystal's own lattice, with n × (O replaced by 2 F) on each face of the cell", "what_changes": "the number n", "about": "These values are gathered from the members' own records, and the series may have further members that aren't given here. A pair of members is compared in the methods that have both. The methods disagree on it if two put it in opposite orders, each by more than any stated margin, and it's otherwise too close to tell if one is within that margin. Signs are counted likewise. A percentage is null where the mean size is within the margin. Agreement between methods doesn't show that they're right.", "quantities": [{"quantity": "the mean surface energy of its two faces, against free HF and H2O at 0 K, in J/m²", "methods_and_checks": ["Single points, in VASP unless another code is named, on r²SCAN+rVV10 structures that the learned potential PET-MAD searched, at 0 K with static nuclei. One-shot HSE06 is HSE06's energy and levels on r²SCAN+rVV10's orbitals, without self-consistency. It hasn't been checked against measurements. A search with twice the effort, from another seed, found a lower form, by over 0.02 J/m², in 3 of 34 films with an ending or moved ions that keep their phase. The largest gain was 0.09 J/m², or 8% of their mean surface energy. The records give the forms so found, but a film with no such start may have missed as much."], "members": [{"member": "n = 1", "note": "A film that we count as having left this phase is 0.21 J/m² lower in r²SCAN+rVV10. Any faces with which it leaves its phase are passed over, so its faces needn't be those that it has at other thicknesses. The bare film that its change counts from is only metastable, 0.30 J/m² over one that has left the phase, in r²SCAN+rVV10.", "r²SCAN+rVV10": 0.542, "r²SCAN": 0.284, "PBEsol": 0.299, "LDA": 0.492, "one-shot HSE06": 0.188, "HSE06": 0.185}, {"member": "n = 2", "note": "A film that we count as having left this phase is 0.12 J/m² lower in r²SCAN+rVV10. Any faces with which it leaves its phase are passed over, so its faces needn't be those that it has at other thicknesses. The bare film that its change counts from is only metastable, 0.30 J/m² over one that has left the phase, in r²SCAN+rVV10.", "r²SCAN+rVV10": -0.474, "r²SCAN": -0.697, "PBEsol": -0.554, "LDA": -0.492, "one-shot HSE06": -0.687}, {"member": "n = 3", "note": "A film that we count as having left this phase is 0.03 J/m² lower in r²SCAN+rVV10. It was cut through a plane of cations, which left at least one face grooved or stepped, with its outer plane only partly filled. Its layers here are equal groups of cations in order of their heights as cut, and one may span two planes. It lies on another cut of the crystal than the one that breaks the fewest bonds, on which it ended higher or left its phase. Like films may lie on either cut, and a difference between them can be mainly due to that. The bare film that its change counts from lies on another cut of the crystal, so that change includes rearranging the film from one cut to the other. The bare film that its change counts from is only metastable, 0.30 J/m² over one that has left the phase, in r²SCAN+rVV10.", "r²SCAN+rVV10": -1.154, "r²SCAN": -1.358, "PBEsol": -1.111, "LDA": -1.177, "one-shot HSE06": -1.228}], "agreement": {"margin": 0.02, "all methods": {"on_each_member's_sign": {"agree": 3, "disagree": 0}, "on_each_pair's_order": {"agree": 3, "disagree": 0}}, "r²SCAN against r²SCAN+rVV10": {"on_each_member's_sign": {"agree": 3, "disagree": 0}, "on_each_pair's_order": {"agree": 3, "disagree": 0}, "mean_difference": -0.228, "mean_absolute_difference_as_percent_of_the_mean_size": 31.6, "mean_absolute_difference_in_changes_between_members_as_percent_of_their_mean_size": 3.2}, "PBEsol against r²SCAN+rVV10": {"on_each_member's_sign": {"agree": 3, "disagree": 0}, "on_each_pair's_order": {"agree": 3, "disagree": 0}, "mean_difference": -0.0933, "mean_absolute_difference_as_percent_of_the_mean_size": 16.9, "mean_absolute_difference_in_changes_between_members_as_percent_of_their_mean_size": 16.9}, "LDA against r²SCAN+rVV10": {"on_each_member's_sign": {"agree": 3, "disagree": 0}, "on_each_pair's_order": {"agree": 3, "disagree": 0}, "mean_difference": -0.0303, "mean_absolute_difference_as_percent_of_the_mean_size": 4.2, "mean_absolute_difference_in_changes_between_members_as_percent_of_their_mean_size": 1.9}, "one-shot HSE06 against r²SCAN+rVV10": {"on_each_member's_sign": {"agree": 3, "disagree": 0}, "on_each_pair's_order": {"agree": 3, "disagree": 0}, "mean_difference": -0.214, "mean_absolute_difference_as_percent_of_the_mean_size": 29.5, "mean_absolute_difference_in_changes_between_members_as_percent_of_their_mean_size": 16.5}}}, {"quantity": "the film's energy over the compound's usual crystal, against free HF and H2O at 0 K, in meV per cation", "methods_and_checks": ["Single points, in VASP unless another code is named, on r²SCAN+rVV10 structures that the learned potential PET-MAD searched, at 0 K with static nuclei. One-shot HSE06 is HSE06's energy and levels on r²SCAN+rVV10's orbitals, without self-consistency. It hasn't been checked against measurements. A search with twice the effort, from another seed, found a lower form, by over 0.02 J/m², in 3 of 34 films with an ending or moved ions that keep their phase. The largest gain was 0.09 J/m², or 8% of their mean surface energy. The records give the forms so found, but a film with no such start may have missed as much."], "members": [{"member": "n = 1", "note": "A film that we count as having left this phase is 0.21 J/m² lower in r²SCAN+rVV10. Any faces with which it leaves its phase are passed over, so its faces needn't be those that it has at other thicknesses. The bare film that its change counts from is only metastable, 0.30 J/m² over one that has left the phase, in r²SCAN+rVV10.", "r²SCAN+rVV10": 281.6, "r²SCAN": 228.0, "PBEsol": 219.7, "LDA": 254.2, "one-shot HSE06": 208.8, "HSE06": 207.3}, {"member": "n = 2", "note": "A film that we count as having left this phase is 0.12 J/m² lower in r²SCAN+rVV10. Any faces with which it leaves its phase are passed over, so its faces needn't be those that it has at other thicknesses. The bare film that its change counts from is only metastable, 0.30 J/m² over one that has left the phase, in r²SCAN+rVV10.", "r²SCAN+rVV10": -6.8, "r²SCAN": -50.1, "PBEsol": -22.5, "LDA": -24.9, "one-shot HSE06": -39.5}, {"member": "n = 3", "note": "A film that we count as having left this phase is 0.03 J/m² lower in r²SCAN+rVV10. It was cut through a plane of cations, which left at least one face grooved or stepped, with its outer plane only partly filled. Its layers here are equal groups of cations in order of their heights as cut, and one may span two planes. It lies on another cut of the crystal than the one that breaks the fewest bonds, on which it ended higher or left its phase. Like films may lie on either cut, and a difference between them can be mainly due to that. The bare film that its change counts from lies on another cut of the crystal, so that change includes rearranging the film from one cut to the other. The bare film that its change counts from is only metastable, 0.30 J/m² over one that has left the phase, in r²SCAN+rVV10.", "r²SCAN+rVV10": -199.7, "r²SCAN": -237.7, "PBEsol": -180.5, "LDA": -219.5, "one-shot HSE06": -192.9}], "agreement": {"margin": 3.0, "all methods": {"on_each_member's_sign": {"agree": 3, "disagree": 0}, "on_each_pair's_order": {"agree": 3, "disagree": 0}}, "r²SCAN against r²SCAN+rVV10": {"on_each_member's_sign": {"agree": 3, "disagree": 0}, "on_each_pair's_order": {"agree": 3, "disagree": 0}, "mean_difference": -45.0, "mean_absolute_difference_as_percent_of_the_mean_size": 27.6, "mean_absolute_difference_in_changes_between_members_as_percent_of_their_mean_size": 3.2}, "PBEsol against r²SCAN+rVV10": {"on_each_member's_sign": {"agree": 3, "disagree": 0}, "on_each_pair's_order": {"agree": 3, "disagree": 0}, "mean_difference": -19.5, "mean_absolute_difference_as_percent_of_the_mean_size": 19.8, "mean_absolute_difference_in_changes_between_members_as_percent_of_their_mean_size": 16.9}, "LDA against r²SCAN+rVV10": {"on_each_member's_sign": {"agree": 3, "disagree": 0}, "on_each_pair's_order": {"agree": 3, "disagree": 0}, "mean_difference": -21.8, "mean_absolute_difference_as_percent_of_the_mean_size": 13.4, "mean_absolute_difference_in_changes_between_members_as_percent_of_their_mean_size": 1.9}, "one-shot HSE06 against r²SCAN+rVV10": {"on_each_member's_sign": {"agree": 3, "disagree": 0}, "on_each_pair's_order": {"agree": 3, "disagree": 0}, "mean_difference": -32.9, "mean_absolute_difference_as_percent_of_the_mean_size": 23.0, "mean_absolute_difference_in_changes_between_members_as_percent_of_their_mean_size": 16.5}}}, {"quantity": "the film's gap, in eV", "methods_and_checks": ["Single points, in VASP unless another code is named, on r²SCAN+rVV10 structures that the learned potential PET-MAD searched, at 0 K with static nuclei. One-shot HSE06 is HSE06's energy and levels on r²SCAN+rVV10's orbitals, without self-consistency. The crystals' ionisation energies in HSE06, one-shot or self-consistent, against 9 from photoemission on oxides and GaN: 7% off on average (our mark is 10%), and 3 are too large in size; the changes between them are 71% off (mark 50%), and 24 of 27 go the right way. This missed our marks. A search with twice the effort, from another seed, found a lower form, by over 0.02 J/m², in 3 of 34 films with an ending or moved ions that keep their phase. The largest gain was 0.09 J/m², or 8% of their mean surface energy. The records give the forms so found, but a film with no such start may have missed as much. One-shot gaps are wider than self-consistent ones by 10% in TiO2, 32% in CeO2, and within 5% of them in our other compounds that had both."], "members": [{"member": "n = 1", "note": "A film that we count as having left this phase is 0.21 J/m² lower in r²SCAN+rVV10. Any faces with which it leaves its phase are passed over, so its faces needn't be those that it has at other thicknesses. The bare film that its change counts from is only metastable, 0.30 J/m² over one that has left the phase, in r²SCAN+rVV10.", "r²SCAN+rVV10": 4.86, "one-shot HSE06": 6.15, "HSE06": 6.04}, {"member": "n = 2", "note": "A film that we count as having left this phase is 0.12 J/m² lower in r²SCAN+rVV10. Any faces with which it leaves its phase are passed over, so its faces needn't be those that it has at other thicknesses. The bare film that its change counts from is only metastable, 0.30 J/m² over one that has left the phase, in r²SCAN+rVV10.", "r²SCAN+rVV10": 5.45, "one-shot HSE06": 6.7}, {"member": "n = 3", "note": "A film that we count as having left this phase is 0.03 J/m² lower in r²SCAN+rVV10. It was cut through a plane of cations, which left at least one face grooved or stepped, with its outer plane only partly filled. Its layers here are equal groups of cations in order of their heights as cut, and one may span two planes. It lies on another cut of the crystal than the one that breaks the fewest bonds, on which it ended higher or left its phase. Like films may lie on either cut, and a difference between them can be mainly due to that. The bare film that its change counts from lies on another cut of the crystal, so that change includes rearranging the film from one cut to the other. The bare film that its change counts from is only metastable, 0.30 J/m² over one that has left the phase, in r²SCAN+rVV10.", "r²SCAN+rVV10": 5.13, "one-shot HSE06": 6.38}], "agreement": {"margin": 0.05, "all methods": {"on_each_member's_sign": {"agree": 3, "disagree": 0}, "on_each_pair's_order": {"agree": 3, "disagree": 0}}, "one-shot HSE06 against r²SCAN+rVV10": {"on_each_member's_sign": {"agree": 3, "disagree": 0}, "on_each_pair's_order": {"agree": 3, "disagree": 0}, "mean_difference": 1.26, "mean_absolute_difference_as_percent_of_the_mean_size": 24.5, "mean_absolute_difference_in_changes_between_members_as_percent_of_their_mean_size": 6.8}}}, {"quantity": "the crystal's ionisation energy through the film's faces, as their mean, in eV", "methods_and_checks": ["Single points, in VASP unless another code is named, on r²SCAN+rVV10 structures that the learned potential PET-MAD searched, at 0 K with static nuclei. One-shot HSE06 is HSE06's energy and levels on r²SCAN+rVV10's orbitals, without self-consistency. The crystals' ionisation energies in HSE06, one-shot or self-consistent, against 9 from photoemission on oxides and GaN: 7% off on average (our mark is 10%), and 3 are too large in size; the changes between them are 71% off (mark 50%), and 24 of 27 go the right way. This missed our marks. A search with twice the effort, from another seed, found a lower form, by over 0.02 J/m², in 3 of 34 films with an ending or moved ions that keep their phase. The largest gain was 0.09 J/m², or 8% of their mean surface energy. The records give the forms so found, but a film with no such start may have missed as much. One-shot gaps are wider than self-consistent ones by 10% in TiO2, 32% in CeO2, and within 5% of them in our other compounds that had both."], "members": [{"member": "n = 1", "note": "A film that we count as having left this phase is 0.21 J/m² lower in r²SCAN+rVV10. Any faces with which it leaves its phase are passed over, so its faces needn't be those that it has at other thicknesses. The bare film that its change counts from is only metastable, 0.30 J/m² over one that has left the phase, in r²SCAN+rVV10.", "r²SCAN+rVV10": 9.12, "one-shot HSE06": 9.83, "HSE06": 9.93}, {"member": "n = 2", "note": "A film that we count as having left this phase is 0.12 J/m² lower in r²SCAN+rVV10. Any faces with which it leaves its phase are passed over, so its faces needn't be those that it has at other thicknesses. The bare film that its change counts from is only metastable, 0.30 J/m² over one that has left the phase, in r²SCAN+rVV10.", "r²SCAN+rVV10": 9.55, "one-shot HSE06": 10.26}, {"member": "n = 3", "note": "A film that we count as having left this phase is 0.03 J/m² lower in r²SCAN+rVV10. It was cut through a plane of cations, which left at least one face grooved or stepped, with its outer plane only partly filled. Its layers here are equal groups of cations in order of their heights as cut, and one may span two planes. It lies on another cut of the crystal than the one that breaks the fewest bonds, on which it ended higher or left its phase. Like films may lie on either cut, and a difference between them can be mainly due to that. The bare film that its change counts from lies on another cut of the crystal, so that change includes rearranging the film from one cut to the other. The bare film that its change counts from is only metastable, 0.30 J/m² over one that has left the phase, in r²SCAN+rVV10.", "r²SCAN+rVV10": 9.26, "one-shot HSE06": 9.97}], "agreement": {"margin": 0.05, "all methods": {"on_each_member's_sign": {"agree": 3, "disagree": 0}, "on_each_pair's_order": {"agree": 3, "disagree": 0}}, "one-shot HSE06 against r²SCAN+rVV10": {"on_each_member's_sign": {"agree": 3, "disagree": 0}, "on_each_pair's_order": {"agree": 3, "disagree": 0}, "mean_difference": 0.71, "mean_absolute_difference_as_percent_of_the_mean_size": 7.6, "mean_absolute_difference_in_changes_between_members_as_percent_of_their_mean_size": 0.0}}}, {"quantity": "the energy of the change from the bare film, against free HF and H2O at 0 K, in eV for each (O replaced by 2 F)", "methods_and_checks": ["Single points, in VASP unless another code is named, on r²SCAN+rVV10 structures that the learned potential PET-MAD searched, at 0 K with static nuclei. One-shot HSE06 is HSE06's energy and levels on r²SCAN+rVV10's orbitals, without self-consistency. It hasn't been checked against measurements. A search with twice the effort, from another seed, found a lower form, by over 0.02 J/m², in 3 of 34 films with an ending or moved ions that keep their phase. The largest gain was 0.09 J/m², or 8% of their mean surface energy. The records give the forms so found, but a film with no such start may have missed as much."], "members": [{"member": "n = 1", "note": "A film that we count as having left this phase is 0.21 J/m² lower in r²SCAN+rVV10. Any faces with which it leaves its phase are passed over, so its faces needn't be those that it has at other thicknesses. The bare film that its change counts from is only metastable, 0.30 J/m² over one that has left the phase, in r²SCAN+rVV10.", "r²SCAN+rVV10": -3.507, "r²SCAN": -3.519, "PBEsol": -3.187, "LDA": -3.224, "one-shot HSE06": -3.416, "HSE06": -3.409}, {"member": "n = 2", "note": "A film that we count as having left this phase is 0.12 J/m² lower in r²SCAN+rVV10. Any faces with which it leaves its phase are passed over, so its faces needn't be those that it has at other thicknesses. The bare film that its change counts from is only metastable, 0.30 J/m² over one that has left the phase, in r²SCAN+rVV10.", "r²SCAN+rVV10": -2.907, "r²SCAN": -2.872, "PBEsol": -2.563, "LDA": -2.728, "one-shot HSE06": -2.701}, {"member": "n = 3", "note": "A film that we count as having left this phase is 0.03 J/m² lower in r²SCAN+rVV10. It was cut through a plane of cations, which left at least one face grooved or stepped, with its outer plane only partly filled. Its layers here are equal groups of cations in order of their heights as cut, and one may span two planes. It lies on another cut of the crystal than the one that breaks the fewest bonds, on which it ended higher or left its phase. Like films may lie on either cut, and a difference between them can be mainly due to that. The bare film that its change counts from lies on another cut of the crystal, so that change includes rearranging the film from one cut to the other. The bare film that its change counts from is only metastable, 0.30 J/m² over one that has left the phase, in r²SCAN+rVV10.", "r²SCAN+rVV10": -2.453, "r²SCAN": -2.415, "PBEsol": -2.13, "LDA": -2.338, "one-shot HSE06": -2.21}], "agreement": {"margin": 0.03, "all methods": {"on_each_member's_sign": {"agree": 3, "disagree": 0}, "on_each_pair's_order": {"agree": 3, "disagree": 0}}, "r²SCAN against r²SCAN+rVV10": {"on_each_member's_sign": {"agree": 3, "disagree": 0}, "on_each_pair's_order": {"agree": 3, "disagree": 0}, "mean_difference": 0.0203, "mean_absolute_difference_as_percent_of_the_mean_size": 1.0, "mean_absolute_difference_in_changes_between_members_as_percent_of_their_mean_size": 4.7}, "PBEsol against r²SCAN+rVV10": {"on_each_member's_sign": {"agree": 3, "disagree": 0}, "on_each_pair's_order": {"agree": 3, "disagree": 0}, "mean_difference": 0.329, "mean_absolute_difference_as_percent_of_the_mean_size": 11.1, "mean_absolute_difference_in_changes_between_members_as_percent_of_their_mean_size": 2.3}, "LDA against r²SCAN+rVV10": {"on_each_member's_sign": {"agree": 3, "disagree": 0}, "on_each_pair's_order": {"agree": 3, "disagree": 0}, "mean_difference": 0.192, "mean_absolute_difference_as_percent_of_the_mean_size": 6.5, "mean_absolute_difference_in_changes_between_members_as_percent_of_their_mean_size": 15.9}, "one-shot HSE06 against r²SCAN+rVV10": {"on_each_member's_sign": {"agree": 3, "disagree": 0}, "on_each_pair's_order": {"agree": 3, "disagree": 0}, "mean_difference": 0.18, "mean_absolute_difference_as_percent_of_the_mean_size": 6.1, "mean_absolute_difference_in_changes_between_members_as_percent_of_their_mean_size": 14.4}}}, {"quantity": "the mean surface stress, in N/m", "methods_and_checks": ["Single points, in VASP unless another code is named, on r²SCAN+rVV10 structures that the learned potential PET-MAD searched, at 0 K with static nuclei. One-shot HSE06 is HSE06's energy and levels on r²SCAN+rVV10's orbitals, without self-consistency. It hasn't been checked against measurements. A search with twice the effort, from another seed, found a lower form, by over 0.02 J/m², in 3 of 34 films with an ending or moved ions that keep their phase. The largest gain was 0.09 J/m², or 8% of their mean surface energy. The records give the forms so found, but a film with no such start may have missed as much."], "members": [{"member": "n = 1", "note": "A film that we count as having left this phase is 0.21 J/m² lower in r²SCAN+rVV10. Any faces with which it leaves its phase are passed over, so its faces needn't be those that it has at other thicknesses. The bare film that its change counts from is only metastable, 0.30 J/m² over one that has left the phase, in r²SCAN+rVV10.", "r²SCAN+rVV10": 0.7}, {"member": "n = 2", "note": "A film that we count as having left this phase is 0.12 J/m² lower in r²SCAN+rVV10. Any faces with which it leaves its phase are passed over, so its faces needn't be those that it has at other thicknesses. The bare film that its change counts from is only metastable, 0.30 J/m² over one that has left the phase, in r²SCAN+rVV10.", "r²SCAN+rVV10": -0.91}, {"member": "n = 3", "note": "A film that we count as having left this phase is 0.03 J/m² lower in r²SCAN+rVV10. It was cut through a plane of cations, which left at least one face grooved or stepped, with its outer plane only partly filled. Its layers here are equal groups of cations in order of their heights as cut, and one may span two planes. It lies on another cut of the crystal than the one that breaks the fewest bonds, on which it ended higher or left its phase. Like films may lie on either cut, and a difference between them can be mainly due to that. The bare film that its change counts from lies on another cut of the crystal, so that change includes rearranging the film from one cut to the other. The bare film that its change counts from is only metastable, 0.30 J/m² over one that has left the phase, in r²SCAN+rVV10.", "r²SCAN+rVV10": 0.6}]}]}